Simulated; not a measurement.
{"formula": "MnCr2NbO8", "space_group": "Cmmm", "property": "refractive index and optical absorption", "method": {"name": "r²SCAN+U by independent particles, moved to HSE06's gap, without excitons, local fields, phonons or spin–orbit coupling", "program": "dft", "known_error": "We have no test on magnets, and in our tests on 54 other crystals with direct gaps over 1.2 eV, it missed the refractive index measured below the gap by 3% on average."}, "notes": ["HSE06 can hold up moments and open a false gap in a compound that is really a metal, as many with one d electron or a mixed valence are.", "The onsets share the error of HSE06's gap. In our tests on 44 magnetic insulators of 3d metals, HSE06 missed the measured gap, mostly an edge of absorption, by 0.7 eV on average, and was usually too wide.", "The remaining notes are on the crystal's structure and ground state.", "In our tests on oxides, the gap in r²SCAN with a U missed measured ones by 0.5 eV on average, and was about as often too wide as too narrow.", "r²SCAN+U can choose the wrong magnetic order, or give one to a crystal that really has none."], "caution": "Some of these results are doubtful; see the notes after them.", "values": {"refractive_index_at_long_wavelengths": 3.34, "electronic_permittivity": 11.1, "refractive_index_at_589_nm": 2.49, "refractive_index_at_589_nm_by_polarisation": {"along a": 2.94, "along b": 2.53, "along c": 1.87}, "birefringence_at_long_wavelengths": 1.51, "birefringence_at_589_nm": 1.155, "abbe_number": null, "onset_of_direct_absorption_at_1_per_μm_eV": 0.97, "onset_above_band_gap_eV": 0.01, "onset_of_direct_absorption_at_10_per_μm_eV": 0.97, "direct_absorption_at_589_nm_per_μm": 3.8, "efficiency_of_an_ideal_solar_cell_0.5_μm_thick_by_direct_absorption_percent": 30.9}, "structure": {"cell": {"a": 6.383, "b": 6.437, "c": 5.92}, "sites": [["Mn", "2a", 0, 0, 0], ["Cr", "4l", 0, 0.5, 0.2429], ["Nb", "2d", 0, 0, 0.5], ["O", "4g", 0.3017, 0, 0], ["O", "4h", 0.309, 0, 0.5], ["O", "8n", 0, 0.1954, 0.2427]], "relaxed_in": "r²SCAN+U (U = 1.7 eV on Mn and 1 eV on Cr)", "starting_structure": "a calculated one from the Alexandria database"}, "ground_state": {"method": "r²SCAN+U", "program": "dft", "energy_above_hull_meV_per_atom": 37, "magnetic_order": "antiferromagnetic"}, "notes_on_the_results": {"notes": ["Every transition is moved up by 0.73 eV, which makes the least direct gap 0.97 eV, as in HSE06. That is also its band gap, to within 0.02 eV.", "The transition across r²SCAN+U's least direct gap is weak: its Kane energy 2|p|²/m is 0.28 eV, as a mean over polarisations (0.00 along a, 0.00 along b and 0.83 along c). No transition at that point up to 3.0 eV higher has a mean Kane energy of 1 eV. But absorption is strong just above that gap, so the transition across the least direct gap doesn't describe the edge.", "Some polarisation reaches 1 per μm at 0.97 eV, and at 1.29 eV all of them do, a spread of 0.32 eV. By axis, it is first reached at 1.02 eV along a, 1.03 eV along b and 0.97 eV along c.", "Up to 8 eV, the mean ε₂, smoothed by 0.1 eV, has peaks of 18 at 1.1 eV, 4.3 at 3.2 eV and 8.4 at 5.5 eV.", "Light of 589 nm lies above the direct gap, so the index there is the real part of a complex one, which we haven't tested and which can change fast with the wavelength. The mean index rises by 0.4082 from 656 to 486 nm, for an Abbe number of 3.7, which doesn't count, since the crystal absorbs at or near those wavelengths.", "Sunlight (AM1.5G) offers 50.2 mA/cm² above the band gap of 0.96 eV, of which a film 500 nm thick on a mirror, with no reflection at its front, absorbs 49.7. With only the radiative loss of a perfect absorber with that gap, a film's efficiency would be 30.9%. That is as uncertain as the absorption near the edge.", "The shift exceeds the gap that it corrects, so the strength of the absorption near the edge is uncertain. Where that absorption is strong, the index is uncertain too, even at long wavelengths. In a magnet one shift for all transitions is crude, and those within an ion's own shell, which colour many such crystals, are missing. Its magnetic order, with its orbitals, has less symmetry than the given structure, and so adds to any difference between polarisations. Domains, or warmth, would average that part out.", "The order of its spins splits polarisations that the given structure makes alike, so the spread of the onsets is unsure, and the birefringence may owe something to that order.", "The remaining notes are on the crystal's structure and ground state.", "In its magnetic order, a distortion strains the crystal by up to 0.2% and shifts atoms by up to 0.04 Å, which is averaged out in the structure that is given."]}, "run_times": {"this_property": ["HSE06 single point with band energies, 3 runs (24 atoms, 30 k-points, spin-polarised): from 49 s to 56 s (both of those: bands at 7 k-points) on 16 vCPUs (AMD EPYC), summing to 2.6 min.", "PBEsol+U single point, 6 runs (24 atoms, 18 k-points, spin-polarised): 11 to 23 s each on 4 vCPUs (Intel Xeon), summing to 1.7 min.", "PBEsol+U search for the lowest filling of the orbitals (24 atoms, 18 k-points, spin-polarised, light settings): 1.9 min on 4 vCPUs (Intel Xeon).", "r²SCAN+U single point with independent-particle optics (24 atoms, 384 k-points, 192-point k-mesh for the optics, 203 bands, k·p interpolation between the k-points, spin-polarised): 2.9 min on 16 vCPUs (AMD EPYC).", "r²SCAN+U single point with independent-particle optics (24 atoms, 384 k-points, 1 k-point for the optics, 68 empty bands, spin-polarised): 2.0 min on 16 vCPUs (AMD EPYC).", "Together these used 2.2 vCPU-hours."]}}